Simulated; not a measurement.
{"formula": "GaAsO4", "space_group": "P3_121", "property": "point defect", "of": {"defect": "As on Ga's site"}, "method": {"name": "r²SCAN supercell at one k-point, searched from several starting structures in PBEsol, relaxed in VASP, given its energies by single points in our DFT code, corrected for its size, and set against HSE06's band edges", "program": "VASP 6.6.1 for the supercells' structures, with our DFT code for their energies, our DFT code for the band edges and the permittivity, and pydefect 0.10.1 for the correction", "known_error": "This sort of defect wasn't checked systematically, but donors' levels deeper than 0.1 eV were 0.4 eV from measured ones on average, and anion vacancies' 0.6 eV; formation energies were 0.5 eV off for Schottky and Frenkel pairs, nearly all in halides, and a like calculation of neutral oxygen vacancies was 0.8 eV off. All those tests but the oxygen vacancies' had VASP's energies for the supercells, and not our DFT code's. The cells weren't relaxed again in our DFT code, which would usually change the energies only slightly. A capture's relaxation and emission peak are more sensitive to that."}, "notes": ["Charges from +2 to 0 were calculated, in a supercell of 72 atoms whose images lie 10.0 Å apart. There, at one mean-value k-point, away from Γ, VASP relaxed ten defect structures with PBEsol, and then, with r²SCAN, the best at each charge that the defect held. A relaxation stops, often at its first step in the second functional, once it is predicted to gain under 4 meV more in the first or 8 meV in the second, and that gain is counted. One that runs out of steps may have up to 50 meV left. The size correction (after Kumagai and Oba) uses a static permittivity of 5.9 to 6.0 by axis.", "The remaining notes are on the crystal's structure and ground state.", "The gap in r²SCAN is typically 20 to 30% too narrow, by our tests."], "caution": "Some of these results are doubtful; see the notes after them.", "structure": {"cell": {"a": 4.999, "c": 11.439}, "sites": [["Ga", "3a", 0.451, 0, "1/3"], ["As", "3b", 0.4491, 0, "5/6"], ["O", "6c", 0.0801, 0.6825, 0.2836], ["O", "6c", 0.1014, 0.7044, 0.7949]], "relaxed_in": "r²SCAN", "starting_structure": "a measured one from the Crystallography Open Database"}, "values": {"host_band_gap_eV": 5.41, "stable_charges": [2, 0], "further_charges_may_be_stable": true, "transition_levels": [{"charges": "+2/0", "above_valence_band_eV": 2.71, "below_conduction_band_eV": 2.7}], "formation_energy_with_fermi_level_at_valence_band_top_eV": {"+2": -4.4, "+1": -1.29, "0": 1.02}, "formation_energy_with_fermi_level_in_mid_gap_eV": 1.0, "growth_for_these_energies": {"favours_the_defect": "most", "chemical_potentials_from_elements_at_0_K_eV": {"As": -1.51, "Ga": -3.98}, "in_equilibrium_with": ["solid AsO₂ from the Materials Project"]}, "opposite_growth": {"chemical_potentials_from_elements_at_0_K_eV": {"As": -1.93, "Ga": -3.57}, "in_equilibrium_with": ["O₂ gas at 1000 K and 1 bar", "solid Ga₂O₃ from the Materials Project"], "adds_to_formation_energy_eV": 0.83}, "capture_of_a_carrier": {"charge_before": 1, "captures": "electron", "zero_phonon_line_eV": 3.09, "relaxation_energy_eV": 2.03, "mean_phonon_energy_meV": 46, "huang_rhys_factor": null, "classical_barrier_to_nonradiative_capture_eV": 0.14, "emission_peak_if_radiative_eV": 1.06, "emission_width_at_300_K_eV": 0.85}}, "ground_state": {"method": "r²SCAN", "program": "our DFT code", "energy_above_hull_meV_per_atom": 0, "magnetic_order": "none"}, "notes_on_the_results": {"notes": ["Aligned by the mean electrostatic potential, HSE06's valence-band top lies 0.84 eV below r²SCAN's, and its conduction-band bottom 0.45 eV above r²SCAN's, whose gap is 4.11 eV with the supercell's settings. Unless it is said below, a deep level stays put while those edges move, so its depth changes by that edge's shift.", "The formation energies and levels are from single points in our DFT code with r²SCAN, at the same k-point, on the structures that VASP relaxed: the perfect cell's and the defect's at charges of +2, +1 and 0. The elements' energies are our DFT code's too, as the chemical potentials are. The structures, the spins, the orbitals that decide which states count and the relaxation that follows a capture are VASP's. So are r²SCAN's own gap and band edges above.", "The level (+2/0) takes more than one electron at once (negative U), and there the charge +1 lies 0.40 eV higher.", "At a charge of +2, it has 4 O at 1.70 Å, where Ga had 4 O at 1.83 Å. At a charge of 0, it has 3 O at 1.80 to 1.85 Å, where Ga had 4 O at 1.83 Å (of which 1 O is now 2.76 Å away), and lies 0.3 Å off the site, and one O atom has moved 1.2 Å away from the defect's site.", "At a charge of +1 the defect can capture an electron from the conduction-band bottom, which frees 3.09 eV. The atoms then move, and give 2.03 eV to phonons, so the emission peaks at 1.06 eV. Of that relaxation, 0.30 eV is the correction for the cell's size, mostly for the ions' polarisation beyond it. The motion and its forces are only those within the cell. By the forces that set off that motion, the phonons' mean energy is 46 meV, and so the Huang–Rhys factor is 44. That makes the band 0.72 eV wide at half its height in the cold, and 0.85 eV at 300 K. The two states' parabolas cross 0.14 eV up, which is the classical barrier to capture without light. Any error in HSE06's gap passes into these energies. This capture is at the level (+1/0), 2.31 eV above the valence-band top and 3.09 eV below the conduction-band bottom. That isn't among the levels above, since the state at a charge of +1 misses being stable by 0.40 eV where it comes nearest. In that state, with one unpaired electron and 80% of the atoms' spin on one As and four O, it has 4 O at 1.82 Å, where Ga had 4 O at 1.83 Å. Stiff modes rule the phonons' mean energy, and far softer ones may rule the atoms' motion, so that Huang–Rhys factor can't be trusted. In our tests in GaN, this method's emission peaks were 0.15 to 0.9 eV too low.", "No run was made at a negative charge, since the search stops where PBEsol shows no level of the defect's own for more electrons, so such a state isn't ruled out.", "O₂ is taken as no richer than at 1000 K and 1 bar, and all else is at 0 K. With the Fermi level less than 2.20 eV above the valence-band top its energy is below zero, so it would form until it had pushed the Fermi level back.", "Only the nearest neighbours are listed, so longer bonds may be left out. HSE06 often makes so wide a gap too narrow, by a few tenths of an eV or, in the widest, by over 2 eV, so levels may lie further from one edge or both than is given, and one just inside the true gap may be missed. The edges' error also passes into the formation energies of charged states, and of those with a shallow or localised carrier."]}, "run_times": {"this_property": ["Our DFT code, r²SCAN single point, 5 runs: from 8 s (18 atoms, 50 k-points) to 40 s (72 atoms, 1 k-point, spin-polarised, charged cell) on 4 vCPUs, summing to 1.9 min.", "Our DFT code, HSE06 single point (18 atoms, 36 k-points): 29 s on 16 vCPUs (AMD EPYC).", "Our DFT code, r²SCAN single point with band energies (18 atoms, 72 k-points, bands at 4 k-points): 12 s on 4 vCPUs (Intel Xeon 6975P-C).", "Our DFT code, r²SCAN DFPT Γ-point phonons, permittivity and Born charges with their ground state (18 atoms, 50 k-points, further k-points of its own for the field's response): 1.8 min on 4 vCPUs (Intel Xeon 6975P-C).", "pydefect, finite-size charge corrections, 10 runs: 2 to 3 s each on 4 vCPUs, summing to 21 s.", "Its runs, timed or not, include those on the perfect crystal, and any on an element, but not those behind its hull of competing phases."]}}